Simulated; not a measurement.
{"material": "amorphous Ge₂₃Ga₅Se₇₂", "nominal_atomic_percent": {"Ga": 5.0, "Ge": 23.0, "Se": 72.0}, "how_its_cells_were_made": "A learned potential (a NEP) cooled 6 melts of about 100 atoms (starting temperature 1200 K) at 0.7 K/ps, under 0.3 GPa, and another, PET-MAD, annealed them. VASP, in r²SCAN+rVV10 without spin, then relaxed each glass's atoms and volume at 0 K. The melts were cooled under a load, which was chosen to bring six trial glasses near their measured densities. So fast a quench leaves more disorder than a real glass has, and the composition may really crystallise or unmix.", "cell": "Number 3 of 6. One cell's values scatter about the glass's.", "atoms_in_the_cell": {"Ga": 4, "Ge": 23, "Se": 71}, "structure": {"method": "A learned potential's quench, last relaxed in r²SCAN+rVV10 by our DFT code.", "cubic_cell_side_angstrom": 14.578, "positions_angstrom": {"Ga": [[2.6, 2.22, 1.14], [8.26, 5.03, 0.7], [7.32, 0.03, 6.79], [9.9, 0.26, 1.66]], "Ge": [[4.59, 8.61, 12.88], [0.18, 7.28, 1.9], [10.38, 1.95, 7.6], [9.07, 2.5, 13.61], [14.55, 2.66, 13.89], [12.29, 8.2, 11.13], [3.04, 11.71, 12.25], [0.06, 12.5, 6.08], [1.17, 0.26, 7.81], [13.43, 5.68, 4.1], [6.88, 4.05, 11.84], [0.97, 10.94, 3.23], [8.22, 11.54, 1.81], [10.54, 5.32, 5.97], [14.34, 5.51, 9.64], [0.0, 6.46, 13.06], [3.0, 13.05, 1.04], [0.82, 14.37, 13.1], [11.77, 2.34, 4.21], [7.1, 14.21, 3.79], [11.35, 10.92, 10.19], [10.1, 13.7, 9.97], [7.77, 8.4, 0.34]], "Se": [[10.4, 12.0, 8.31], [7.6, 9.96, 3.5], [4.36, 13.11, 13.65], [12.1, 1.12, 2.23], [9.08, 3.3, 11.35], [0.35, 2.9, 1.58], [8.36, 10.57, 14.22], [4.29, 6.62, 11.49], [9.03, 6.78, 13.85], [1.21, 12.93, 11.29], [10.1, 4.04, 4.04], [12.66, 12.23, 4.85], [1.65, 6.48, 0.15], [0.75, 12.9, 0.36], [7.79, 14.06, 10.47], [10.09, 9.08, 11.04], [11.48, 0.7, 5.9], [13.28, 0.82, 13.02], [1.23, 10.47, 5.54], [5.06, 2.61, 11.38], [4.3, 11.08, 10.34], [13.99, 12.81, 2.99], [4.25, 2.03, 7.89], [10.25, 3.69, 0.66], [6.8, 3.31, 14.15], [12.89, 8.06, 13.43], [11.36, 1.07, 9.6], [1.1, 6.94, 11.01], [5.83, 10.1, 7.13], [8.42, 6.4, 6.14], [12.15, 7.01, 5.62], [0.1, 2.38, 7.8], [5.41, 0.18, 5.3], [3.55, 0.4, 2.29], [12.69, 6.09, 1.88], [3.92, 3.61, 9.62], [2.47, 9.64, 13.29], [13.41, 4.39, 12.77], [4.72, 8.36, 6.08], [11.29, 12.67, 11.77], [11.31, 4.1, 7.83], [3.3, 0.13, 8.86], [10.3, 12.52, 2.2], [6.38, 13.0, 1.87], [6.72, 13.16, 8.61], [8.69, 8.14, 2.52], [3.84, 7.43, 8.13], [2.19, 1.82, 13.19], [5.99, 10.16, 11.69], [12.07, 6.15, 10.01], [3.85, 4.24, 1.54], [8.08, 2.2, 7.46], [7.57, 9.08, 8.39], [9.15, 8.56, 6.77], [2.64, 5.58, 7.44], [6.59, 6.28, 11.11], [14.24, 9.57, 1.77], [14.45, 3.13, 10.05], [1.05, 6.61, 3.98], [5.72, 3.45, 2.74], [7.0, 5.45, 2.72], [5.41, 8.01, 0.45], [3.25, 11.28, 2.59], [1.21, 14.5, 5.46], [8.65, 13.22, 5.27], [14.5, 12.87, 8.41], [0.34, 6.17, 7.43], [13.81, 3.45, 4.77], [13.46, 9.88, 9.94], [9.43, 0.23, 13.84], [8.24, 1.5, 2.91]]}}, "density": {"method": "The volume that VASP's r²SCAN+rVV10 gave after the learned potential's quench.", "known_error": "It was about 4% under the measured density in 32 chalcogenide glasses and films.", "g_per_cm3": 4.05}, "thermal_conductivity": {"method": "Calculated by the harmonic theory of Allen and Feldman, in r²SCAN+rVV10 without spin, by our plane-wave PAW DFT code. That relaxed the cell's atoms again at its volume, to 0.003 eV/Å, and found its force constants by perturbation theory, at 420 eV and Γ. They were interpolated to 4×4×4 wavevectors. The long-ranged forces of the Born charges are left out in this cell, where the filled and empty levels at that k-point, which may be a defect's, lie within 0.5 eV, and the levels there are smeared by 0.05 eV. A mode's diffusivity sums its couplings to the others by the heat flux, and we gave that sum's delta function a Gaussian's standard deviation of 0.4 meV, which is four spacings of the lower half of the modes. The modes have Bose–Einstein statistics, and the structure is frozen at every temperature. Anharmonicity, the long free paths of sound waves, any electrons' heat and a film's interfaces are left out.", "known_error": "It usually reads low, and it failed its check on changes. For about 35 chalcogenide glasses and films at room temperature, it gave a median of about 0.75 of the measured value, and 0.6 to 1.15 for eight in ten. Most bulk selenides read about 0.7, as did Ge₂Sb₂Te₅, the best-measured film, while one laboratory's films and two Te-rich glasses mostly read high. It followed the changes among bulk Ge–Ga–Se glasses, but among like tellurides it did worse than assuming none. Other temperatures are unchecked, and many such glasses soften or crystallise below 600 K.", "at_300_k_w_per_m_k": 0.143, "along_x_y_and_z_at_300_k_w_per_m_k": [0.0952, 0.193, 0.141], "by_temperature_w_per_m_k": {"100 K": 0.128, "150 K": 0.136, "200 K": 0.14, "250 K": 0.142, "300 K": 0.143, "400 K": 0.144, "500 K": 0.145, "600 K": 0.145}}, "run_times": ["r²SCAN+rVV10 relaxation, perturbation theory and Allen–Feldman sums in our DFT code (98 atoms): 3,446 s on 16 vCPUs (AMD EPYC)."]}